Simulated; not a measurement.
{"formula": "Ac2MgMnS6", "space_group": "P2_1/c", "property": "magnetic ground state among collinear orders", "method": {"name": "r²SCAN", "program": "dft", "known_error": "On insulators without a U in our tests, it told rightly whether a magnet has a net moment or is an antiferromagnet in 124 of 135, missed measured ordered moments by 0.4 μB on average, and gave an order to 9 of 22 that really have none."}, "notes": ["The moments are spins alone, and a site's is that within a sphere whose radius is about 0.4 of its atom's shortest bond.", "A label such as S1 counts that element's sites, in the structure's order.", "The values with spin–orbit coupling rest on a further run, with no atom moved and the spins started along c. All the others leave it out."], "caution": "Some of these results are doubtful; see the notes after them.", "values": {"magnetic_order": "ferromagnetic", "kind_of_order_is_decided_in_this_method": true, "net_moment_μB_per_formula_unit": 3.0, "magnetisation_T": 0.16, "site_moments_μB": {"Mn": 3.08, "S1": -0.04, "S2": -0.04, "S3": -0.05}, "with_spin_orbit": {"sizes_of_spin_moments_μB": {"Mn": 3.08}, "net_spin_moment_μB_per_formula_unit": 3.0}, "without_it_on_the_same_k_points": {"sizes_of_spin_moments_μB": {"Mn": 3.08}, "net_spin_moment_μB_per_formula_unit": 3.0}, "list_of_orders": [{"order": "parallel spins", "energy_meV_per_magnetic_atom": 0}, {"order": "spins opposed in none of the Mn–Mn pairs at 6.63 Å, half at 6.79 Å and none at 7.01 Å", "energy_meV_per_magnetic_atom": 1.3}, {"order": "spins opposed in all of the Mn–Mn pairs at 6.63 Å, half at 6.79 Å and none at 7.01 Å", "energy_meV_per_magnetic_atom": 1.5}, {"order": "spins opposed in none of the Mn–Mn pairs at 6.63 Å, all at 6.79 Å and none at 7.01 Å", "energy_meV_per_magnetic_atom": 2.3}]}, "structure": {"cell": {"a": 6.627, "b": 7.015, "c": 11.608, "beta": 124.66}, "sites": [["Mg", "2a", 0, 0, 0], ["Mn", "2d", 0.5, 0, 0.5], ["Ac", "4e", 0.273, 0.0802, 0.75], ["S", "4e", 0.1794, 0.005, 0.2597], ["S", "4e", 0.2476, 0.6889, 0.0409], ["S", "4e", 0.3553, 0.2095, 0.0413]], "relaxed_in": "r²SCAN", "starting_structure": "a calculated one from the Alexandria database"}, "ground_state": {"method": "r²SCAN", "program": "dft", "energy_above_hull_meV_per_atom": 52}, "notes_on_the_results": {"notes": ["By their coarse meshes of k-points, the list's energies can be several meV off.", "This is the lowest state found from nine collinear starts. The list's distances and energies, per Mn, are from rougher runs with fewer k-points, on the structure relaxed from parallel spins. With the full k-points, and relaxed only where that promised a gain, the best other state of short period (spins opposed in all of the pairs at 6.63 Å, half at 6.79 Å and none at 7.01 Å) lies 1.5 meV per Mn higher. An order that turns over less often, as with two layers up and two down, or unevenly, as with one spin in four, lies closer to parallel spins, at +1.3 meV per Mn with the full k-points, but isn't counted as the best other state. The list leaves out further states, from +3.3 up.", "Without a U, the gap in r²SCAN of a compound with moments on an open d shell can be several times too narrow."]}}